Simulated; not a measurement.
{"formula": "Nb3Pd2", "space_group": "I4/mmm", "property": "Bader charges", "method": {"name": "r²SCAN, with Bader's analysis of the density", "program": "our DFT code", "known_error": "In our tests on over 100 crystals, our DFT code's and VASP's mean charges of an element differed by 0.01 e in the median, and by about 0.3 e at most, in perchlorates, where our DFT code's match a calculation with all the electrons."}, "notes": ["Sites are numbered by element in the order of the structure's list, and are given only where an element's atoms differ by 0.05 e or more.", "A Bader charge is not an oxidation state: in a salt it's usually smaller, and in an alloy it also counts how the atoms share the space.", "Our own script averages the atoms' charges, and gives any maximum of the density on a bond between two like atoms of a non-metal or metalloid to those atoms.", "Electrons between the atoms, as in an electride, count as an atom's unless the density has a maximum there."], "structure": {"cell": {"a": 2.793, "c": 21.185}, "sites": [["Nb", "2a", 0, 0, 0], ["Nb", "4e", 0, 0, 0.1954], ["Pd", "4e", 0, 0, 0.4036]], "relaxed_in": "r²SCAN", "starting_structure": "a calculated one from the Alexandria database"}, "values": {"mean_charges_e": {"Nb": 0.6, "Pd": -0.9}, "charges_of_unlike_sites_e": {"Nb1": 0.91, "Nb2": 0.44}, "mean_basin_volumes_Å3": {"Nb": 15.7, "Pd": 17.8}}, "ground_state": {"method": "r²SCAN", "program": "our DFT code", "energy_above_hull_meV_per_atom": 24, "magnetic_order": "none"}, "run_times": {"this_property": ["Our DFT code, r²SCAN single point with Bader charges (5 atoms, 1,323 k-points): 14 s on 4 vCPUs (AMD EPYC)."]}}